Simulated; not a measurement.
{"formula": "In4Te3", "space_group": "Pnnm", "property": "relaxed structure and ground state", "method": {"name": "r²SCAN0", "program": "dft", "in_general": "The crystal is relaxed with density functional theory in a plane-wave PAW code, using r²SCAN0, a hybrid of r²SCAN with a quarter of exact exchange, with spin. DFT starts from a learned potential's guess (PET-MAD or PET-OMat) where that lies near the starting structure, and from the starting structure too where the guess goes far. A few collinear magnetic orders are tried wherever a moment survives, and the relaxation keeps the starting symmetry unless such an order lowers it. All this is at 0 K, for perfectly ordered crystals, without zero-point energy, spin–orbit coupling, a Hubbard U or long-range dispersion forces. Here r²SCAN relaxes each crystal first and searches its magnetic orders. r²SCAN0 then relaxes it again on a coarser k-mesh, and its energy is corrected to the usual mesh by the change that r²SCAN shows between the two. In HSE06, where we tested it, that leaves an error of about 2 meV per atom in an insulator, and up to 20 in a metal. Where both functionals give a crystal no moments and a gap of over 0.15 eV, and r²SCAN shows that the coarser mesh displaces its structure, that is corrected in the same way.", "caveats": ["r²SCAN0 is meant for wide gaps. In our tests, those that it put under 5 eV were 0.8 eV too wide on average.", "Spin–orbit coupling, which is left out, may narrow this gap. In our tests on 257 tellurides, pooled over methods from PBE and r²SCAN to hybrids and G₀W₀, it took 0.2 eV off the gap in the median, and up to 0.6."]}, "structure": {"cell": {"a": 12.928, "b": 16.294, "c": 4.405}, "sites": [["In", "4g", 0.0339, 0.191, 0], ["In", "4g", 0.1105, 0.4296, 0], ["In", "4g", 0.1468, 0.046, 0], ["In", "4g", 0.1489, 0.7161, 0], ["Te", "4g", 0.3522, 0.4371, 0], ["Te", "4g", 0.3587, 0.1028, 0], ["Te", "4g", 0.3535, 0.7771, 0]], "relaxed_in": "r²SCAN0", "starting_structure": "a measured one from the Crystallography Open Database", "before_relaxation": {"space_group": "Pnnm", "cell": {"a": 12.756, "b": 15.63, "c": 4.441}, "sites": [["In", "4g", 0.0248, 0.1831, 0], ["In", "4g", 0.1019, 0.4276, 0], ["In", "4g", 0.1459, 0.036, 0], ["In", "4g", 0.1551, 0.7154, 0], ["Te", "4g", 0.3519, 0.4223, 0], ["Te", "4g", 0.3605, 0.0965, 0], ["Te", "4g", 0.3626, 0.7739, 0]]}}, "values": {"volume_Å3_per_atom": 33.14, "density_g_per_cm3": 6.03, "formation_energy_eV_per_atom": -0.473, "band_gap_eV": 1.47, "least_direct_gap_eV": 1.47, "magnetic_order": "none"}, "measured": ["Measured at an unlisted temperature: a = 12.756 Å, b = 15.630 Å and c = 4.441 Å (Hogg and Sutherland, Acta Crystallographica B 29, 2483, 1973; COD 2106339). The relaxed volume is 4.8% larger. In the measured cell, the relaxed fractional coordinates put every atom within 0.24 Å of its measured place."], "notes_on_the_results": {"notes": ["Relaxed In₄Te₃: space group Pnnm, 28 atoms in the primitive cell, 33.14 Å³ per atom, 6.03 g/cm³", "Neighbours: In1 has 2 In at 2.78 and 2.81 Å and 2 Te at 2.99 Å [2 more Te at 3.84 Å]. In2 has 5 Te (1 at 3.13, 2 at 3.35 and 2 at 3.60 Å) and 1 In at 3.66 Å [2 more Te at 3.97 Å]. In3 and In4 have 1 In at 2.78 to 2.81 Å and 3 Te at 2.82 to 2.89 Å [InTe₃, with angles of 100, 101, 102 and 105°]. Te1 has 3 In (2 at 2.83 and 1 at 3.13 Å). Te2 has 5 In (2 at 2.88, 1 at 2.89 and 2 at 3.60 Å). Te3 has 5 In (1 at 2.82, 2 at 2.99 and 2 at 3.35 Å).", "DFT ends in this structure both from the starting structure and from a learned potential's guess. Those two relaxations were in r²SCAN, from whose result r²SCAN0 went on.", "Formation energy: −0.473 eV per atom, from tetragonal In (space group I4/mmm) and trigonal Te (space group P3_121).", "Magnetism: no moments.", "r²SCAN had relaxed the crystal to 33.19 Å³ per atom.", "Band gap (r²SCAN0): 1.47 eV, direct, at Γ. Spin–orbit coupling, which is left out, may narrow this gap. In our tests on 257 tellurides, pooled over methods from PBE and r²SCAN to hybrids and G₀W₀, it took 0.2 eV off the gap in the median, and up to 0.6. On this structure r²SCAN's gap is 0.53 eV, and direct. r²SCAN0 is meant for wide gaps. In our tests, those that it put under 5 eV were 0.8 eV too wide on average."]}, "run_times": {"this_calculation": ["The learned potential PET-MAD, first guess at the structure, which DFT may not use (28 atoms): 17 s on 4 vCPUs (AMD EPYC).", "r²SCAN single point, 5 runs (28 atoms, 12 k-points): from 21 s (light settings) to 85 s (spin-polarised) on 4 vCPUs (AMD EPYC), summing to 4.1 min.", "r²SCAN single point (28 atoms, 48 k-points): 14 s on 16 vCPUs (AMD EPYC).", "r²SCAN relaxation, 4 runs (28 atoms): from 20 s (12 k-points, 4 steps) to 59 s (24 k-points, 9 steps) on 16 vCPUs (Intel Xeon), summing to 2.7 min.", "r²SCAN0 relaxation (28 atoms, 12 k-points, 8 steps): 4.7 min on 32 vCPUs (Intel Xeon).", "r²SCAN single point with band energies, 2 runs (28 atoms, 24 k-points): 15 s (bands at 4 k-points) and 49 s (bands at 66 k-points) on 16 vCPUs.", "r²SCAN0 single point (28 atoms, 6 k-points): 26 s on 32 vCPUs (Intel Xeon).", "r²SCAN0 single point with band energies (28 atoms, 6 k-points, bands at 5 k-points): 57 s on 32 vCPUs (Intel Xeon).", "Together these used 4.6 vCPU-hours."]}}